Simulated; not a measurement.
{"formula": "Zr2Ir4Zn3", "space_group": "C2/m", "property": "orbital make-up of the electronic states", "method": {"name": "r²SCAN, with Löwdin's projections of the states", "program": "our DFT code", "known_error": "In our tests on 61 crystals, our DFT code and VASP agreed within 0.05 eV on a centre and 1 point on a share nine times in ten, but another choice of orbitals often changes a share by 10 to 60% of itself, and typically moves a centre by 0.1 eV, or by 0.3 for an early metal's d and 0.7 for a metal's p."}, "notes": ["Our DFT code projects the states on free atoms' orbitals, made orthogonal by Löwdin's method, and our own script averages over energy, so counts and shares are approximate.", "A shell's centre is the mean energy of the middle 80% of its filled states, over all its element's atoms, and its marks are the means around their 10% and 90% points. Its count includes its share of the bonds, so a formally empty shell has one too.", "In our tests against measurement (in arXiv:1505.05245 and arXiv:2007.11150), r²SCAN put the d states of Zn and Cd 1.6 to 3.2 eV too high.", "Energies are from the Fermi level, and states are counted down to −12 eV, or −17 for Zr 4d and Zn 3d. A shell may have gaps between its marks, so its centre is a mean and needn't be a level. Weight in a distant band can pull a mark far out, and the centre too.", "Densities of states are of both spins, and are converged to about 5%, except beside narrow peaks and in dips. Those at the Fermi level are averaged over about 0.1 eV, so beside a steep edge they take in its tail.", "The rest of the states lies in shells that aren't named, such as most elements' outer s, or in no orbital, as between the atoms. Most metals' empty p shells aren't projected on, so their neighbours' counts and shares take in part of that weight.", "These states are calculated without spin–orbit coupling, which would split Ir 5d."], "structure": {"cell": {"a": 8.498, "b": 4.128, "c": 8.228, "beta": 105.44}, "sites": [["Zr", "4i", 0.3239, 0, 0.7783], ["Ir", "4i", 0.0205, 0, 0.3473], ["Ir", "4i", 0.3397, 0, 0.1114], ["Zn", "2a", 0, 0, 0], ["Zn", "4i", 0.3491, 0, 0.4406]], "relaxed_in": "r²SCAN", "starting_structure": "a calculated one from the Alexandria database"}, "values": {"filled_shells": {"Zr 4d": {"electrons_per_atom": 3.2, "centre_eV": -3.01, "lower_mark_eV": -6.1, "upper_mark_eV": -0.7}, "Ir 5d": {"electrons_per_atom": 8.2, "centre_eV": -2.78, "lower_mark_eV": -5.0, "upper_mark_eV": -1.0}, "Zn 3d": {"electrons_per_atom": 9.9, "centre_eV": -7.38, "lower_mark_eV": -7.8, "upper_mark_eV": -6.7}}, "states_at_the_fermi_level_per_eV_per_atom": 0.38, "mean_states_per_eV_per_atom_in_ranges_from_the_fermi_level": {"−1.5 to 0 eV": 0.75, "−0.3 to 0 eV": 0.5, "0 to 0.3 eV": 0.36, "0 to 1.5 eV": 0.33}, "shares_at_the_fermi_level_percent": {"Ir 5d": 47, "Zr 4d": 26, "Zn 3d": 1, "the rest": 26}, "states_at_the_fermi_level_per_eV_per_atom_of_its_element": {"Zr 4d": 0.44, "Ir 5d": 0.41, "Zn 3d": 0.011}}, "ground_state": {"method": "r²SCAN", "program": "our DFT code", "energy_above_hull_meV_per_atom": 71, "magnetic_order": "none"}, "notes_on_the_results": {"notes": ["Within 1.5 eV of the Fermi level the density of states, per eV and atom and averaged over about 0.1 eV, is highest (1.13) at −1.45 eV. Within 1.5 eV of the Fermi level it is lowest (0.26) at +1.05 eV."]}, "run_times": {"this_property": ["Our DFT code, r²SCAN single point with density of states (9 atoms, 500 k-points, 2,916-point k-mesh for the density of states): 94 s on 16 vCPUs (Intel Xeon)."]}}